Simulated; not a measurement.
{"formula": "MnFeP2", "space_group": "Pmc2_1", "property": "orbital make-up of the electronic states", "method": {"name": "r²SCAN, with Löwdin's projections of the states", "program": "our DFT code", "known_error": "In our tests on 61 crystals, our DFT code and VASP agreed within 0.05 eV on a centre and 1 point on a share nine times in ten, but another choice of orbitals often changes a share by 10 to 60% of itself, and typically moves a centre by 0.1 eV, or by 0.3 for an early metal's d and 0.7 for a metal's p."}, "notes": ["Our DFT code projects the states on free atoms' orbitals, made orthogonal by Löwdin's method, and our own script averages over energy, so counts and shares are approximate.", "A shell's centre is the mean energy of the middle 80% of its filled states, over all its element's atoms, and its marks are the means around their 10% and 90% points. Its count includes its share of the bonds, so a formally empty shell has one too.", "Energies are from the Fermi level, and states are counted down to −12 eV, or −17 for P 3p. A shell may have gaps between its marks, so its centre is a mean and needn't be a level. Weight in a distant band can pull a mark far out, and the centre too.", "Densities of states are of both spins, and are converged to about 5%, except beside narrow peaks and in dips. Those at the Fermi level are averaged over about 0.1 eV, so beside a steep edge they take in its tail.", "The rest of the states lies in shells that aren't named, such as most elements' outer s, or in no orbital, as between the atoms. Most metals' empty p shells aren't projected on, so their neighbours' counts and shares take in part of that weight.", "The remaining notes are on the crystal's structure and ground state.", "r²SCAN puts the magnetic metals Cr, Fe and Co too low in energy beside many of their compounds, so one that has been made can seem unstable, most of all where that element is among its competing phases.", "r²SCAN can give a metal moments that are too large, or that the real one lacks, and can choose the wrong order."], "values": {"filled_shells": {"Mn 3d": {"electrons_per_atom": 5.9, "centre_eV": -2.78, "lower_mark_eV": -5.6, "upper_mark_eV": -0.9}, "Fe 3d": {"electrons_per_atom": 7.0, "centre_eV": -2.66, "lower_mark_eV": -5.4, "upper_mark_eV": -0.9}, "P 3p": {"electrons_per_atom": 3.6, "centre_eV": -5.14, "lower_mark_eV": -8.5, "upper_mark_eV": -2.4}}, "states_at_the_fermi_level_per_eV_per_atom": 0.32, "mean_states_per_eV_per_atom_in_ranges_from_the_fermi_level": {"−1.5 to 0 eV": 0.61, "−0.3 to 0 eV": 0.33, "0 to 0.3 eV": 0.48, "0 to 1.5 eV": 0.62}, "shares_at_the_fermi_level_percent": {"Mn 3d": 44, "Fe 3d": 35, "P 3p": 13, "the rest": 7}, "states_at_the_fermi_level_per_eV_per_atom_of_its_element": {"Mn 3d": 0.56, "Fe 3d": 0.45, "P 3p": 0.086}}, "structure": {"cell": {"a": 3.168, "b": 5.792, "c": 5.163}, "sites": [["Mn", "2a", 0, 0.0458, 0], ["Fe", "2b", 0.5, 0.4452, -0.0047], ["P", "2a", 0, 0.3271, 0.6898], ["P", "2b", 0.5, 0.1858, 0.3104]], "relaxed_in": "r²SCAN", "starting_structure": "a calculated one from the Materials Project"}, "ground_state": {"method": "r²SCAN", "program": "our DFT code", "energy_above_hull_meV_per_atom": 4, "magnetic_order": "antiferromagnetic"}, "notes_on_the_results": {"notes": ["Within 1.5 eV of the Fermi level the density of states, per eV and atom and averaged over about 0.1 eV, is highest (1.10) at −1.45 eV. Within 1.5 eV of the Fermi level it is lowest (0.31) at −0.15 eV."]}, "run_times": {"this_property": ["Our DFT code, r²SCAN single point with density of states (16 atoms, 231 k-points, 1,638-point k-mesh for the density of states, spin-polarised): 90 s on 16 vCPUs (AMD EPYC)."]}}